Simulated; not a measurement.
{"property": "capture of carriers at a defect's level", "host": "bixbyite In₂O₃", "formula": "In2O3", "space_group": "Ia-3", "defect": "vanadium (V, which isn't a vacancy) on a site of In", "symbol": "V_In", "level": "(+1/0)", "lies_on": "site 2 of In's 2 kinds (6 O at a mean 2.19 Å in the crystal)", "series": ["Capture at the levels of V_In in bixbyite In₂O₃", "Capture at the (+1/0) level of V_In in bixbyite In₂O₃, alone and with a neighbouring defect", "Capture at the (+1/0) level of defects on a site of In in bixbyite In₂O₃", "Capture at the (+1/0) level of V on a cation's site, in several hosts"], "method": "Every value is calculated by DFT, and not measured, in our plane-wave PAW DFT code. Each is under its method's name: the screened hybrid HSE06; DD-r²SCAN, which is r²SCAN with a share of 1/ε∞ = 0.232 of unscreened exact exchange; the middle-range hybrid HISS; or plain r²SCAN, whose gap is too narrow. The cell has 160 sites, on r²SCAN's lattice, with one mean-value k-point and smooth cutoffs centred on 510 eV (HSE06 and HISS) and 540 eV (DD-r²SCAN and r²SCAN). Each charge's start came from a search of many sites, shapes and spins in r²SCAN and HSE06. HSE06 relaxed those starts. To find two states that a downhill path joins, one charge's structure is then given the other charge and relaxed. Each method relaxed both states at those spins, and followed each along the line through the minima, with closed shells kept unpolarised. Lower electronic states were searched for at both minima's structures, and not at the other points. The points take a looser SCF tolerance than the default, which moved a test's energy by under 0.2 meV. Where the carrier leaves its orbital on the defect, the difference of the two curves is extended as a straight line. Levels have Kumagai and Oba's correction (Phys. Rev. B 89, 195205), and count from that method's own band edges. The ions beyond the cell are added, as a second vibration that a point charge displaces, to the relaxation energies, Huang–Rhys factors, light, barriers and cross-sections. Cross-sections follow Alkauskas, Yan and Van de Walle (Phys. Rev. B 90, 075202), on each method's anharmonic curves. All take HSE06's electron–phonon coupling with the bands within 26 meV of the edge, uncorrected for the cell's charge, and a point charge's Sommerfeld factor at HSE06's harmonic mean mass. That analysis is by our own code. There is no spin–orbit coupling, dispersion term, vibrational entropy or narrowing of the gap by vibrations.", "lab_check": {"result": "This kind missed most of the marks that were set before it was compared with measurements. Only its levels passed. The figures are HSE06's, mostly for Si, Ge and GaN, and no gate oxide or silicon nitride was checked.", "levels": "Passed in HSE06 and DD-r²SCAN, and missed in the other two. 55 of 57 were found, and missed by 0.13 eV on average (10% of the gap), and by up to 0.67. DD-r²SCAN's missed by 0.13, HISS's by 0.18 and r²SCAN's by 0.28. Differences within a host missed by 0.14 eV, which is 90% of their mean size, though those over 0.2 eV had the right sign in 93% of pairs. The only three in oxides (Ga₂O₃ and ZnO) were all about 0.4 eV too shallow (34 to 71% of their depth). HSE06's gaps of GaN and AlN are 8% too narrow, and the other hybrids' 5 to 16% too wide. Oxides' gaps may be further off.", "relaxation_energies": "Missed. 20 were too large by 0.17 eV on average (53% of the measured mean), as an offset and not a factor, and the other hybrids' were larger still. In GaN about 0.07 eV of that comes from how the measured ones are defined. Changes within a host were good to 28%, and those over 0.1 eV had the right sign in 96% of pairs. Ten phonon energies were 37% too low, largely as they leave out the ions beyond the cell.", "light": "Missed. All 16 energies were too low, by 0.45 eV on average (17%; DD-r²SCAN's missed by 12% and HISS's by 11%) and by up to 1.3 in ZnO, though changes over 0.2 eV within a host all had the right sign. Ten widths in GaN were within 11% on average, but their order was unreliable.", "cross_sections": "Missed badly. 30 of 44 got a value. The 16 that release under three times their relaxation energy were off by a median factor of 10, and by up to 10⁵. The other 14 were off by a median factor of about 6,000, and by up to 10¹⁰ or more, nearly all too low, as were all 7 at attractive centres.", "barriers": "Missed. The cross-sections' own had a value for only 11, which missed by 0.02 eV on average, or as much as their size. Of the 16 classical barriers on the curves, 8 were under 0.1 eV, and the rest were 0.12 to 2.3 eV. So a high barrier or a small cross-section here doesn't show that the real capture is slow."}, "known_error": "A random sample, of 69 levels of 25 defects, was repeated in HSE06 in a cell about twice as large, at one k-point. In gaps over 2 eV the levels moved by 0.3% of the gap on average, the relaxation energies by 1.5% of their mean and the barriers by 5% of theirs. In narrower gaps those were 1.3%, 7% and 27%, the last mostly in a few cases. Cross-sections typically moved under twofold, but at worst by over 10⁵ (in Ge). By the later, fuller set of those repeats, about one in nine distances between the minima, and one in seven Huang–Rhys factors, moved by 10% or more. Searching 26 crossings in all coordinates changed their barriers by about 20% of their mean, and lowered 5 by over 0.1 eV. In a small cell, VASP's HSE06 repeated 172 sums of the two relaxation energies to 0.3% of their mean in the wider gaps, and to 0.5% in the narrower. In one more it ended in another electronic state, and was 55% higher. A barrier that rests on an extended curve is rough. Searching 47 defects again, with three times the random moves, found a state that was over 0.1 eV lower at 5 of their 154 stable charges (3%), all in oxides.", "definitions": "Q is the mass-weighted distance along the straight line from the higher charge's minimum (x = 0) to the lower's (x = 1). A charge's relaxation energy is its energy at the other's structure above its own minimum. Its phonon energy is from the cell's curvature along Q about that minimum, and its Huang–Rhys factor counts the phonons in its relaxation. A barrier on the curves is the least classical energy at which the two states meet, with the carrier at its band's edge. Tunnelling or a crossing off the line can make a real activation energy far lower, and a repulsive centre's field adds to it. Marcus's is (released − λ)²/4λ, for the mean relaxation energy λ, where the two are within twofold. A capture is inverted if it releases more than the final charge's relaxation energy. Light's energies are vertical ones, between the level and that band's edge. They're given where they lie in the gap and both charges keep the carrier on the defect, and don't show that it glows. A width is at half height, for a Gaussian. It takes one vibration along the line for all those in the cell, and so is narrower than they would give wherever soft and stiff ones both take part. A cross-section is for direct capture by many phonons alone, into one final structure, and is the coefficient over √(3kT/m), with the density-of-states mass. It leaves out capture through excited or hydrogen-like states, other vibrations, Auger capture and light, so a real one can be far larger. The carrier is taken to be in its band, though many oxides trap holes by themselves. A host's atom between the sites, with an empty site beside it, has sometimes just swung aside by about 1 Å, with its bonds whole. A small v is a vacancy.", "notes_with_values_in_HSE06_unless_they_name_another_method": ["In this host HSE06 traps a hole with no defect, about 0.12 eV from its band's edge. So a defect binds one only by as much as its level is deeper than that.", "Some of these results are doubtful; see the notes after them."], "band_gap_eV": {"HSE06": 2.6, "DD-r²SCAN": 3.52, "HISS": 3.55, "r²SCAN": 1.67}, "level_above_valence_band_eV": {"HSE06": 2.31, "DD-r²SCAN": 2.51, "HISS": 2.37, "r²SCAN": 1.95}, "distance_between_the_minima_u½Å": {"HSE06": 1.87, "DD-r²SCAN": 1.91, "HISS": 1.96, "r²SCAN": 1.71}, "longest_move_of_an_atom_Å": {"HSE06": 0.22, "DD-r²SCAN": 0.22, "HISS": 0.23, "r²SCAN": 0.2}, "part_of_each_relaxation_energy_from_ions_beyond_the_cell_eV": 0.22, "states": [{"charge": 1, "net_spin_μB": 1, "structure_in_HSE06": "One V lies on a 6-fold site of In, with 6 O at 1.87 to 2.19 Å.", "relaxation_energy_eV": {"HSE06": 1.05, "DD-r²SCAN": 1.11, "HISS": 1.19, "r²SCAN": 0.91}, "phonon_energy_meV": {"HSE06": 50, "DD-r²SCAN": 51, "HISS": 52, "r²SCAN": 49}, "Huang_Rhys_factor": {"HSE06": 20.0, "DD-r²SCAN": 21.0, "HISS": 22.0, "r²SCAN": 17.0}}, {"charge": 0, "net_spin_μB": 2, "structure_in_HSE06": "One V lies on a 6-fold site of In, with 6 O at 2.02 to 2.15 Å.", "relaxation_is_a_rough_one_from_an_extended_curve_in": "HSE06 and r²SCAN", "relaxation_energy_eV": {"HSE06": 1.18, "DD-r²SCAN": 1.27, "HISS": 1.36, "r²SCAN": 0.73}, "phonon_energy_meV": {"HSE06": 46, "DD-r²SCAN": 46, "HISS": 47, "r²SCAN": 45}, "Huang_Rhys_factor": {"HSE06": 24.0, "DD-r²SCAN": 26.0, "HISS": 27.0, "r²SCAN": 15.0}}], "electron_capture": {"reaction": "V_In(+1) + e⁻ → V_In(0)", "centre": "attractive", "energy_released_eV": {"HSE06": 0.3, "DD-r²SCAN": 1.01, "HISS": 1.18, "r²SCAN": -0.28}, "barrier_on_the_curves_eV": {"DD-r²SCAN": 0.01, "HISS": 0.01}, "Marcus's_barrier_eV": {"HSE06": 0.15, "DD-r²SCAN": 0.01, "HISS": 0.0, "r²SCAN": 0.37}, "absorbed_light_that_frees_the_carrier_eV": {"HSE06": 1.35, "DD-r²SCAN": 2.12, "HISS": 2.37, "r²SCAN": 0.63}, "no_cross_section": "No usable electron–phonon coupling was obtained."}, "hole_capture": {"reaction": "V_In(0) + h⁺ → V_In(+1)", "centre": "neutral", "energy_released_eV": {"HSE06": 2.31, "DD-r²SCAN": 2.51, "HISS": 2.37, "r²SCAN": 1.95}, "barrier_rests_on_an_extended_curve_in": "HSE06, DD-r²SCAN, HISS and r²SCAN", "Marcus's_barrier_eV": {"HSE06": 0.32, "DD-r²SCAN": 0.37, "HISS": 0.24, "r²SCAN": 0.39}, "emitted_light_eV": {"HSE06": 1.25, "DD-r²SCAN": 1.4, "HISS": 1.18, "r²SCAN": 1.04}, "its_width_at_0_K_eV": {"r²SCAN": 0.47}, "no_cross_section": "No usable electron–phonon coupling was obtained."}, "agreement_between_methods": {"the_level_lies": {"in the gap's upper half": "HSE06, DD-r²SCAN and HISS", "outside the gap": "r²SCAN"}, "the_lower_barrier_on_the_curves_is": {"the electron's": "HSE06, DD-r²SCAN and HISS", "neither, within 0.05 eV or both too high": "r²SCAN"}, "the_electron's_capture_is": {"not inverted": "HSE06, DD-r²SCAN, HISS and r²SCAN"}, "the_hole's_capture_is": {"inverted": "HSE06, DD-r²SCAN, HISS and r²SCAN"}, "range_of_λ_among_the_hybrids_as_percent_of_its_mean": 13}, "atoms_in_HSE06": {"orbital_that_takes_the_carrier": "By Löwdin's projections at x = 0.5 and one k-point, which can make like atoms differ, it has 81% on V1 (mostly d), and 0% on the half of the atoms that is furthest from the defect.", "bonds_and_near_distances_that_change_most_Å_from_+1_to_0": ["O1–V1 1.875 → 2.066", "O2–V1 1.876 → 2.065", "In1–O1 2.355 → 2.214", "In2–O2 2.355 → 2.214", "O1–In4 2.376 → 2.247", "In3–O2 2.375 → 2.247"], "columns": "atom | place at x = 0, in Å from the defect's middle | move to x = 1, in Å | moments at x = 0 and 1, in μB | Bader charges likewise", "nearest_atoms": ["V1 | 0.00 0.00 0.00 | -0.03 0.00 0.00 | 0.97 1.84 | 2.26 2.00", "O1 | -0.59 -1.17 -1.34 | -0.14 -0.10 -0.13 | -0.02 0.01 | -1.25 -1.32", "O2 | -0.59 1.17 1.34 | -0.14 0.10 0.13 | -0.02 0.01 | -1.25 -1.32", "O3 | 1.36 -0.89 1.02 | 0.07 -0.04 0.04 | 0.01 0.02 | -1.27 -1.32", "O4 | 1.36 0.89 -1.02 | 0.07 0.04 -0.04 | 0.01 0.02 | -1.27 -1.32", "O5 | -1.26 1.36 -1.16 | 0.02 -0.01 0.01 | 0.00 0.01 | -1.30 -1.31", "O6 | -1.26 -1.36 1.16 | 0.02 0.01 -0.01 | 0.00 0.01 | -1.30 -1.31", "In1 | -2.25 0.03 -2.52 | 0.02 -0.03 0.00 | 0.00 0.01 | 1.97 1.97", "In2 | -2.25 -0.03 2.52 | 0.02 0.03 0.00 | 0.00 0.01 | 1.97 1.97", "In3 | -2.24 2.53 0.30 | 0.02 -0.01 0.03 | 0.00 0.01 | 1.97 1.97", "In4 | -2.24 -2.53 -0.30 | 0.02 0.01 -0.03 | 0.00 0.01 | 1.97 1.97"]}, "curves_in_HSE06": {"columns": "x | Q in u½Å | the cell's energy in eV above its own minimum, of V_In(+1) | of V_In(0). Brackets mark a point that the curve leaves out, as one charge's electrons are changing their state there or before it, and a dash one that wasn't obtained.", "points": ["-1.34 | -2.51 | 2.278 | (3.369)", "-1.03 | -1.93 | 1.433 | (2.174)", "-0.71 | -1.33 | 0.630 | (1.381)", "-0.38 | -0.71 | 0.165 | (0.926)", "0.00 | 0.00 | 0.000 | (0.772)", "0.25 | 0.47 | 0.062 | 0.530", "0.50 | 0.93 | 0.236 | 0.229", "0.75 | 1.40 | 0.505 | 0.056", "1.00 | 1.87 | (0.831) | 0.000", "1.39 | 2.60 | (1.477) | 0.131", "1.85 | 3.45 | (2.468) | 0.588", "2.32 | 4.34 | (3.761) | 1.389", "2.83 | 5.29 | (4.843) | 2.559"]}, "host_crystal": {"primitive_cell_Å": ["5.0785 5.0785 5.0785", "5.0785 -5.0785 -5.0785", "-5.0785 5.0785 -5.0785"], "supercell_matrix": [[-1, 1, 0], [-1, -1, -2], [-1, -2, -1]], "nearest_image_Å": 14.4, "means_over_directions_in_r²SCAN": {"optical_permittivity": 4.31, "static_permittivity": 10.5, "mean_longitudinal_optical_phonon_meV": 70}, "masses_of_one_band_and_valley_in_HSE06": {"electron": {"density_of_states": 0.22, "harmonic_mean": 0.22}, "hole": {"density_of_states": 5.0, "harmonic_mean": 4.4}}}, "notes_on_the_results": {"notes_with_values_in_HSE06_unless_they_name_another_method": ["When the lowest V_In(+1) was given an electron, a carrier stayed spread over the cell as it relaxed.", "In HSE06, DD-r²SCAN and HISS the carrier changes its orbital on the defect between the minima. The curves keep to one orbital, so barriers beyond that change are less sure.", "In r²SCAN the level lies outside the gap, so one of the two charges would give up its carrier to a band."]}, "run_times": ["HSE06 relaxation and search for lower electronic states in our DFT code, 4 runs (160 atoms): 33 to 65 s each on one H100.", "HSE06 in our DFT code: both charges' relaxations, the points of both curves, and the searches for lower electronic states (160 atoms): 416 s on one H100.", "HSE06 relaxation of the perfect supercell, and band edges in the primitive cell, in our DFT code (160 atoms): 18 s on one H200.", "HSE06 electron–phonon couplings with the band edges in our DFT code (160 atoms): 182 s on one H100.", "DD-r²SCAN in our DFT code: both charges' relaxations, the points of both curves, and the searches for lower electronic states (160 atoms): 431 s on one H100.", "DD-r²SCAN relaxation of the perfect supercell, and band edges in the primitive cell, in our DFT code (160 atoms): 17 s on one H100.", "HISS in our DFT code: both charges' relaxations, the points of both curves, and the searches for lower electronic states (160 atoms): 395 s on one H100.", "HISS relaxation of the perfect supercell, and band edges in the primitive cell, in our DFT code (160 atoms): 38 s on one H200.", "r²SCAN in our DFT code: both charges' relaxations, the points of both curves, and the searches for lower electronic states (160 atoms): 1,119 s on 32 vCPUs (AMD EPYC).", "r²SCAN relaxation of the perfect supercell, and band edges in the primitive cell, in our DFT code (160 atoms): 28 s on 32 vCPUs (AMD EPYC)."]}